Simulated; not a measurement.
{"material": "amorphous SiO₂/largely crystalline HfO₂ with an oxide layer of 75% Sr and 25% Y", "family": "dipole layers between amorphous silica and largely crystalline hafnia", "design": {"dopant": "Y", "codopant": "Sr", "share": 75}, "added_cations_1e14_per_cm2": {"Sr": 5.44, "Y": 1.81}, "method": "Learned potentials made this structure. NEP89 quenched the two films, and PET-MAD relaxed them, and then, with every mass set to 25 u, melted the middle of the stack at 5000 K, held it at 3200 K for 4.5 ps, cooled it to 1400 K in 9 ps and then to 100 K, and relaxed it. r²SCAN at 500 eV (PAW, Γ point, dipole correction) then relaxed it for up to 12 steps, towards 0.12 eV/Å. Atoms tagged 0 stayed where the potentials put them, and those tagged 2 moved as one body. The undoped stacks' and crystalline oxides' values were calculated beforehand in the DFT code, with the same PAW files. A threshold shift is the vacuum step of a blank, which is the same stack with a layer of HfO₂, less this stack's.", "check_against_measurements": "This method missed its check: for six elements, differences between mean shifts were 0.32 V off, where 0.25 was allowed and predicting no change gives 0.44. That supports a large change's direction, and not its size. The other quantities are unchecked. Measured with Sr alone, in other stacks: the most negative of five caps of unknown dose (Kirsch et al., Applied Physics Letters, 2008), whose shifts were 0.25 to 0.6 V in size (Sivasubramani et al., VLSI Symposium 2007). Measured with Y alone, in other stacks: −0.14 V for 0.1 nm of its oxide, and −0.22 V for 0.7 nm (Zheng et al., IEEE Transactions on Electron Devices, 2022).", "limits": "There is no silicon channel, gate metal or fixed charge, and the layer was put at the interface by hand. The potentials have no explicit long-range electrostatics. PET-MAD's energies favour large dipoles more than r²SCAN's do, so it probably exaggerates differences between layers. The slab's free faces can set its gap. The melt's height is fixed by an assumed volume for each oxide, which the added thickness mostly repeats.", "note": "This is one small glass. Its step scatters from glass to glass by 0.6 to 1.2 V, depending on the layer, so only the mean of many is a prediction. A state's shares are as the DFT code divides it among the atoms, and another division would give other shares.", "zero_of_the_shifts": "The blank only adds HfO₂ to HfO₂, which should shift nothing, yet its vacuum step lies 0.26 ± 0.05 V from that of the stack with no layer, for an unknown cause. So the zero of these shifts is unsure by about that much, and those from the blank were mostly more negative than the measured ones.", "threshold_shift_of_all_cells_V": {"mean": -1.021, "standard_error": 0.069, "cells": 126, "mean_from_the_stack_with_no_layer": -0.76}, "r2SCAN": {"vacuum_step_hafnia_less_silica_eV": -0.234, "slab_gap_eV": 3.892, "highest_filled_state_shares": {"Si": 0.03, "O": 0.95, "Hf": 0.0, "Sr": 0.02, "Y": 0.01}, "lowest_empty_state_shares": {"Si": 0.0, "O": 0.48, "Hf": 0.51, "Sr": 0.01, "Y": 0.0}, "threshold_shift_V": -1.306, "largest_force_left_eV_per_angstrom": 1.317, "dopants": {"Sr": {"effective_coordination_number": 5.47, "oxygen_bond_angstrom": 2.533, "share_of_its_oxygens_on_Si": 0.69, "share_of_its_oxygens_on_Hf": 0.41}, "Y": {"effective_coordination_number": 4.99, "oxygen_bond_angstrom": 2.225, "share_of_its_oxygens_on_Si": 0.55, "share_of_its_oxygens_on_Hf": 0.55}}, "Si_O_Si_bridges": 43, "oxygens_on_one_Si": 11, "O_O_bonds": 0}, "structure_from_the_learned_potentials": {"cell_angstrom": [10.5, 10.5, 30.0], "elements": "Si O Si O O O O Si Si Si O Si Si O O O O O Si O O O Si Si O O Si O O Si Si O Si O O O O O Si O O Si O O O O O Si Si O O O O Si Si O O O O O O Si Si O O O O Si O Si O O O Hf Hf O Hf Hf O Hf Hf O O O O O O O O O Hf Hf Hf O O O O O O O Hf Hf Hf Hf O O O O Hf O O O Hf O O Hf O O O O O Hf O O O O O Hf O O O O Hf O Hf Hf Hf Hf O O O O O Hf Sr Sr O Sr O Y Sr Sr O Sr O O O O Y O O", "tags": "11111001000011011001110101010110000100111000010100101100000111001011101122211121121121111122211112121112121211111212221211212212111211111211122111111111111111111", "positions_angstrom": [[6.821, 6.916, 10.251], [10.418, 0.16, 12.605], [1.588, 6.288, 11.935], [1.771, 2.382, 14.394], [7.348, 0.352, 10.283], [4.228, 0.771, 6.349], [3.615, 0.023, 8.703], [9.738, 6.604, 10.281], [8.544, 1.323, 6.465], [1.654, 8.799, 6.969], [7.317, 7.693, 6.446], [6.32, 3.353, 6.501], [8.019, 4.472, 11.299], [7.336, 3.42, 10.221], [10.498, 6.438, 8.89], [6.849, 5.644, 11.343], [9.316, 5.069, 10.557], [3.289, 8.769, 6.8], [4.272, 9.977, 7.318], [6.331, 8.165, 11.305], [0.358, 2.367, 11.345], [4.591, 9.946, 15.428], [1.027, 1.058, 6.18], [5.88, 3.138, 9.545], [3.034, 5.487, 8.366], [5.263, 1.859, 10.352], [7.544, 6.204, 7.089], [8.433, 7.507, 10.421], [8.376, 9.32, 8.329], [3.09, 3.163, 13.804], [6.293, 1.066, 11.324], [3.107, 3.1, 7.475], [0.102, 6.146, 7.31], [7.594, 2.522, 5.916], [7.888, 10.376, 6.049], [8.46, 4.082, 12.797], [9.104, 5.886, 6.782], [1.35, 9.315, 8.511], [1.571, 3.435, 11.154], [9.922, 0.174, 10.04], [1.56, 6.737, 13.447], [2.081, 4.222, 8.01], [1.308, 1.248, 7.786], [0.946, 4.78, 7.003], [2.177, 1.953, 5.402], [2.86, 3.108, 12.102], [8.712, 1.345, 8.109], [6.428, 9.04, 12.666], [7.343, 9.203, 7.049], [6.665, 4.953, 6.508], [7.689, 9.546, 13.517], [1.139, 9.95, 5.922], [5.524, 10.319, 12.075], [3.977, 5.724, 9.696], [8.544, 0.18, 9.233], [5.803, 9.532, 7.441], [6.145, 2.661, 7.979], [0.892, 7.412, 6.661], [7.179, 6.339, 8.667], [4.542, 2.634, 14.189], [1.708, 3.663, 9.539], [0.362, 0.754, 11.21], [2.012, 0.276, 8.897], [4.918, 3.121, 5.664], [2.967, 6.251, 10.971], [10.025, 1.533, 5.82], [1.863, 0.459, 10.501], [4.047, 8.891, 14.321], [4.807, 4.331, 9.804], [3.613, 2.255, 6.175], [5.052, 6.936, 9.714], [6.983, 1.907, 12.461], [2.049, 9.588, 22.749], [9.055, 7.916, 23.879], [0.316, 5.48, 22.271], [0.264, 6.076, 20.12], [9.021, 2.588, 21.652], [8.833, 2.208, 16.9], [9.064, 4.49, 22.777], [3.442, 3.596, 18.759], [5.443, 7.636, 20.077], [7.305, 6.672, 24.007], [3.668, 8.841, 20.337], [7.233, 1.13, 21.528], [5.553, 1.524, 23.454], [10.479, 1.098, 17.775], [6.274, 9.391, 20.05], [7.419, 0.878, 17.539], [2.405, 2.043, 19.718], [5.424, 1.718, 19.664], [3.796, 0.189, 23.286], [7.297, 0.188, 23.298], [5.552, 7.925, 23.873], [3.774, 6.201, 20.31], [3.824, 3.657, 21.054], [0.458, 8.644, 20.196], [5.219, 4.268, 18.061], [3.807, 9.111, 24.589], [2.007, 4.838, 18.209], [9.055, 1.52, 23.47], [0.071, 0.139, 19.509], [1.303, 1.69, 16.254], [3.726, 0.324, 19.649], [3.815, 5.483, 22.27], [8.507, 4.043, 17.909], [2.054, 1.524, 23.452], [8.929, 6.618, 18.218], [2.044, 7.018, 22.073], [6.905, 5.432, 17.893], [3.828, 1.114, 21.557], [9.006, 1.628, 19.827], [4.572, 10.23, 17.947], [2.044, 2.592, 21.685], [5.566, 4.497, 22.766], [7.272, 6.381, 20.318], [0.294, 0.186, 23.296], [5.546, 7.017, 22.067], [3.805, 6.67, 24.01], [1.773, 10.238, 15.914], [0.301, 9.106, 24.598], [2.914, 4.645, 14.483], [7.249, 0.51, 19.492], [7.294, 9.109, 24.598], [2.027, 10.144, 18.703], [2.064, 4.494, 22.768], [0.306, 6.666, 24.016], [7.311, 3.622, 21.19], [7.32, 5.481, 22.269], [0.299, 3.542, 21.247], [8.819, 9.514, 19.364], [5.853, 7.197, 18.173], [5.554, 9.589, 22.737], [3.065, 9.295, 17.04], [2.515, 7.547, 17.949], [10.392, 5.11, 17.884], [9.166, 7.534, 19.978], [5.58, 2.579, 21.652], [2.051, 7.92, 23.878], [1.005, 4.768, 11.889], [0.13, 3.465, 16.626], [0.461, 0.947, 21.407], [9.058, 7.013, 22.071], [9.049, 9.584, 22.752], [2.148, 7.535, 19.954], [5.3, 1.635, 16.328], [0.822, 8.961, 14.03], [9.911, 1.306, 15.334], [3.83, 8.886, 10.892], [3.369, 7.853, 15.428], [2.577, 5.949, 16.186], [0.092, 4.511, 14.259], [6.383, 4.225, 14.094], [3.059, 9.244, 13.132], [6.596, 8.305, 16.154], [0.437, 7.219, 11.221], [3.053, 2.4, 17.179], [6.874, 5.842, 16.016], [0.44, 6.06, 16.249], [8.569, 1.162, 13.681], [7.579, 2.493, 15.345], [5.452, 8.211, 13.729]]}, "structure_after_r2SCAN": {"cell_angstrom": [10.5, 10.5, 30.0], "elements": "Si O Si O O O O Si Si Si O Si Si O O O O O Si O O O Si Si O O Si O O Si Si O Si O O O O O Si O O Si O O O O O Si Si O O O O Si Si O O O O O O Si Si O O O O Si O Si O O O Hf Hf O Hf Hf O Hf Hf O O O O O O O O O Hf Hf Hf O O O O O O O Hf Hf Hf Hf O O O O Hf O O O Hf O O Hf O O O O O Hf O O O O O Hf O O O O Hf O Hf Hf Hf Hf O O O O O Hf Sr Sr O Sr O Y Sr Sr O Sr O O O O Y O O", "tags": "11111001000011011001110101010110000100111000010100101100000111001011101122211121121121111122211112121112121211111212221211212212111211111211122111111111111111111", "positions_angstrom": [[6.871, 6.884, 10.202], [10.326, 0.056, 12.541], [1.638, 6.048, 12.032], [1.772, 2.38, 14.297], [7.345, 0.346, 10.268], [4.228, 0.771, 6.349], [3.615, 0.023, 8.703], [9.794, 6.498, 10.324], [8.544, 1.323, 6.465], [1.654, 8.799, 6.969], [7.317, 7.693, 6.446], [6.32, 3.353, 6.501], [7.959, 4.437, 11.249], [7.276, 3.391, 10.189], [10.498, 6.438, 8.89], [6.837, 5.649, 11.293], [9.31, 4.969, 10.534], [3.289, 8.769, 6.8], [4.272, 9.977, 7.318], [6.388, 8.277, 10.954], [0.248, 2.28, 11.258], [4.481, 9.636, 14.962], [1.027, 1.058, 6.18], [5.834, 3.075, 9.533], [3.034, 5.487, 8.366], [5.21, 1.77, 10.275], [7.544, 6.204, 7.089], [8.512, 7.421, 10.463], [8.376, 9.32, 8.329], [3.159, 2.875, 13.571], [6.204, 0.98, 11.268], [3.107, 3.1, 7.475], [0.102, 6.146, 7.31], [7.594, 2.522, 5.916], [7.888, 10.376, 6.049], [8.29, 3.981, 12.731], [9.104, 5.886, 6.782], [1.35, 9.315, 8.511], [1.508, 3.291, 11.072], [9.933, 0.087, 9.988], [1.575, 6.365, 13.589], [2.081, 4.222, 8.01], [1.308, 1.248, 7.786], [0.946, 4.78, 7.003], [2.177, 1.953, 5.402], [2.817, 2.828, 11.897], [8.712, 1.345, 8.109], [6.366, 8.909, 12.444], [7.343, 9.203, 7.049], [6.665, 4.953, 6.508], [7.584, 9.326, 13.397], [1.139, 9.95, 5.922], [5.434, 10.209, 11.967], [3.96, 5.63, 9.721], [8.544, 0.18, 9.233], [5.803, 9.532, 7.441], [6.145, 2.661, 7.979], [0.892, 7.412, 6.661], [7.179, 6.339, 8.667], [4.485, 2.085, 13.878], [1.63, 3.627, 9.483], [0.327, 0.671, 11.181], [2.012, 0.276, 8.897], [4.918, 3.121, 5.664], [2.964, 6.056, 11.016], [10.025, 1.533, 5.82], [1.846, 0.421, 10.499], [3.987, 8.496, 13.945], [4.74, 4.223, 9.816], [3.613, 2.255, 6.175], [5.017, 6.829, 9.691], [6.9, 1.808, 12.403], [1.96, 9.03, 22.28], [8.966, 7.358, 23.41], [0.226, 4.922, 21.802], [0.16, 5.554, 19.74], [8.941, 2.033, 21.157], [8.778, 1.74, 16.807], [8.975, 3.932, 22.308], [3.391, 3.236, 18.392], [5.282, 7.159, 19.668], [7.216, 6.113, 23.538], [3.456, 8.227, 19.72], [7.205, 0.592, 21.056], [5.464, 0.966, 22.985], [10.258, 0.254, 17.172], [5.982, 8.98, 19.624], [7.352, 0.211, 17.076], [2.351, 1.584, 19.274], [5.354, 1.23, 19.209], [3.707, -0.369, 22.817], [7.208, -0.37, 22.829], [5.463, 7.367, 23.404], [3.738, 5.611, 19.838], [3.753, 3.116, 20.629], [0.423, 8.079, 19.522], [5.193, 3.818, 17.693], [3.718, 8.553, 24.12], [1.997, 4.632, 17.984], [8.966, 0.962, 23.0], [-0.011, -0.434, 19.001], [1.262, 1.301, 16.0], [3.673, -0.221, 19.198], [3.726, 4.925, 21.8], [8.394, 3.627, 17.609], [1.965, 0.966, 22.982], [8.861, 6.189, 17.824], [1.955, 6.46, 21.604], [6.842, 5.036, 17.554], [3.743, 0.555, 21.09], [8.895, 1.199, 19.188], [4.522, 9.748, 17.476], [1.951, 2.042, 21.212], [5.476, 3.939, 22.297], [7.171, 5.857, 19.848], [0.205, -0.372, 22.828], [5.456, 6.459, 21.598], [3.716, 6.111, 23.541], [1.703, 9.884, 15.407], [0.212, 8.548, 24.129], [3.452, 4.394, 14.084], [7.115, -0.024, 19.033], [7.205, 8.551, 24.129], [1.967, 9.827, 18.165], [1.975, 3.936, 22.299], [0.216, 6.108, 23.547], [7.227, 3.076, 20.721], [7.231, 4.923, 21.8], [0.207, 3.008, 20.764], [8.663, 9.016, 19.097], [5.706, 6.763, 17.795], [5.465, 9.031, 22.268], [2.969, 8.912, 16.567], [2.273, 7.171, 17.362], [10.31, 4.594, 17.624], [9.07, 7.059, 19.567], [5.503, 2.037, 21.196], [1.962, 7.362, 23.409], [0.991, 4.57, 11.909], [0.182, 2.798, 16.933], [0.295, 0.41, 20.915], [8.969, 6.455, 21.602], [8.96, 9.026, 22.283], [2.037, 6.748, 19.331], [5.23, 1.246, 16.028], [0.61, 8.626, 13.648], [9.909, 1.449, 15.003], [3.797, 8.75, 10.673], [3.545, 7.426, 15.109], [2.419, 5.601, 15.602], [-0.29, 3.86, 14.083], [6.151, 3.954, 13.96], [2.904, 8.765, 12.814], [6.43, 7.997, 15.893], [0.48, 7.029, 11.351], [3.014, 2.091, 16.804], [6.85, 5.53, 15.703], [0.274, 5.357, 15.895], [8.376, 0.919, 13.63], [7.457, 2.16, 15.251], [5.382, 7.89, 13.281]]}, "run_times": ["melt and quench of 2 cells with the learned potential PET-MAD, 64 runs (161 atoms): 2,506 to 7,075 s each on 4 vCPUs (AMD EPYC, Intel Xeon).", "r²SCAN relaxation, 128 runs (161 atoms): 135 to 1,122 s each on 16 vCPUs (AMD EPYC, Intel Xeon).", "HSE06 single point, 4 runs (161 atoms): 545 to 1,214 s each on 16 vCPUs (AMD EPYC, Intel Xeon)."]}